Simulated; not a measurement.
{"material": "amorphous Y₀.₆Hf₀.₄O₁.₇ on monolayer MoS₂", "family": "amorphous insulators on monolayer channels", "design": {"channel": "MoS2", "host": "Y", "guest": "Hf", "share": 0.4, "nitrogen": 0}, "what": "one periodic stack of amorphous Y₀.₆Hf₀.₄O₁.₇ and monolayer MoS₂, with two interfaces", "formula": "Hf16Mo12Y24H8O72S24", "method": "A stack is periodic, with one perfect trigonal prismatic sheet of 12 formula units between the two faces of a film of the insulator. The film was melted and quenched alone by the learned potential PET-MAD, with every mass set to 25 u, and four hydrogens on each face, which extra anions balance (two H₂O in an oxide). Restraints kept it within 21 Å, the anions apart, and each hydrogen on an anion near its face. That potential, with D3's dispersion, laid the sheet on the film and set the stack's height. Then r²SCAN+rVV10 relaxed its atoms for up to about eight steps at Γ, and r²SCAN at one other k-point lined up the sheet and the film's middle by the potentials at their atoms. The insulator's edges are medians over 6 cells of the glass alone, which PET-MAD quenched and r²SCAN relaxed. They are from PBE0 with 1/ε∞ of exact exchange, in one snapshot of PET-MAD's zero-point and 300 K vibrations. The sheet is cut from the 2H crystal, as r²SCAN+rVV10 relaxes that. Its edges are the free sheet's in HSE06, each moved as spin–orbit coupling moves r²SCAN's. The code is our DFT code, but for the crystal, the spin–orbit shifts and the glass's ε∞, which are VASP's.", "check_against_measurements": {"summary": "This method failed its check, against 20 barriers for holes by photoemission on MoS₂ and WS₂ of one or more layers. A change of insulator was 1.31 eV off (root mean square), where 0.5 was allowed and predicting no change gives 1.28. The values were 1.0 eV off, and the worst, one each of TiO₂ and ZnO, 2.5 eV. Three changes of channel on silica were 0.95 eV off, against 0.57. Six conduction edges by internal photoemission were from 0.4 eV too low to 1.4 eV too high. These figures are from before hydrogen was tethered to the anions in the melt. The channel's gap, which the barrier for electrons subtracts, is unchecked, as are the density, the permittivity and the bonds.", "properties": {}}, "caveats": ["The barriers rest on the dipoles of the film's faces, which the potential and the assumed amount of hydrogen set, and the standard errors leave that out. The potential feels no long-range field, and nothing keeps a film unpolarised. So a stack's barriers are for the film's middle, between faces whose own can differ by 2 eV. An insulator that is grown on a sheet may meet it quite differently, and its screening of the sheet's gap isn't included.", "A stack has a gap if r²SCAN gives it over 0.3 eV at its one k-point. The others are averaged in, and the mean is unsound if they are the majority.", "By our own rule, a cell is partly crystallised if its cations' strongest Bragg peak is over half a perfect crystal's. Glassy ones have 0.15 to 0.4 of it, and some lie between.", "The hybrid's gaps of these glasses can miss those of real films by about 2 eV either way. Silica's is 9.9 eV against a measured 8.9 (Afanas'ev and Stesmans, 2000).", "The quick quench leaves defects in some films, such as molecules of water, or silicon with under four anions."], "this_stack": {"electron_barrier_ev": 3.198, "hole_barrier_ev": 0.71, "r2scan_gap_at_one_k_point_ev": 1.553}, "mean_of_all_stacks": {"electron_barrier_ev": 3.19, "hole_barrier_ev": 0.718, "percent_with_a_gap": 100.0}, "partly_crystallised": false, "strongest_bragg_peak_of_the_cations": 0.249, "closest_pair_across_without_hydrogen": {"atoms": "S–O", "angstrom": 2.78}, "hydrogens_on_no_anion": 0, "oxygens_with_two_or_more_hydrogens": 0, "quench_ps": 14.7, "structure_from_learned_potential": {"lattice_angstrom": [[11.0, 0.0, 0.0], [-5.5, 9.526, 0.0], [0.0, 0.0, 22.858]], "sites_fractional": [["Mo", 0.1601, 0.654, 0.0677], ["S", 0.8263, 0.3195, 0.9996], ["S", 0.8289, 0.3234, 0.135], ["Mo", 0.3259, 0.987, 0.0682], ["S", 0.9925, 0.6549, 0.0003], ["S", 0.9943, 0.6532, 0.1358], ["Mo", 0.1585, 0.1539, 0.0709], ["S", 0.8258, 0.8195, 0.0016], ["S", 0.8259, 0.8189, 0.1376], ["Mo", 0.3271, 0.487, 0.0696], ["S", 0.9912, 0.1505, 0.0026], ["S", 0.9913, 0.1542, 0.1379], ["Mo", 0.4936, 0.82, 0.0693], ["S", 0.1612, 0.4861, 0.0002], ["S", 0.1591, 0.4876, 0.1366], ["Mo", 0.4925, 0.3198, 0.069], ["S", 0.1583, 0.9904, 0.0025], ["S", 0.1612, 0.9874, 0.1374], ["Mo", 0.6588, 0.6518, 0.0694], ["S", 0.3243, 0.3182, 0.0029], ["S", 0.3273, 0.3214, 0.1379], ["Mo", 0.825, 0.9858, 0.0699], ["S", 0.4937, 0.6538, 0.0015], ["S", 0.493, 0.6537, 0.1378], ["Mo", 0.6591, 0.1523, 0.0681], ["S", 0.3281, 0.8208, 0.0004], ["S", 0.3252, 0.82, 0.1363], ["Mo", 0.8258, 0.4873, 0.0677], ["S", 0.4929, 0.1537, 0.9999], ["S", 0.4903, 0.1528, 0.1355], ["Mo", 0.9934, 0.8207, 0.0694], ["S", 0.6572, 0.4856, 0.0006], ["S", 0.6601, 0.4853, 0.137], ["Mo", 0.9933, 0.3195, 0.0683], ["S", 0.6594, 0.9845, 0.0009], ["S", 0.6585, 0.9861, 0.1373], ["O", 0.62, 0.1885, 0.7286], ["Y", 0.8955, 0.5126, 0.7816], ["O", 0.1129, 0.0542, 0.635], ["O", 0.1091, 0.638, 0.7422], ["Hf", 0.9989, 0.5607, 0.6311], ["Hf", 0.39, 0.3549, 0.3336], ["O", 0.0278, 0.5348, 0.8623], ["Y", 0.5816, 0.4962, 0.8232], ["Y", 0.9911, 0.0018, 0.3346], ["O", 0.166, 0.2396, 0.3371], ["O", 0.6659, 0.1946, 0.3636], ["O", 0.9227, 0.2277, 0.6081], ["O", 0.6559, 0.1804, 0.2427], ["O", 0.2368, 0.1827, 0.5307], ["Hf", 0.0035, 0.6944, 0.3161], ["Y", 0.4659, 0.3621, 0.5532], ["O", 0.6599, 0.7358, 0.4107], ["O", 0.7895, 0.3099, 0.4652], ["O", 0.8677, 0.5246, 0.3773], ["O", 0.3845, 0.493, 0.3978], ["O", 0.2216, 0.3333, 0.6194], ["Y", 0.5283, 0.192, 0.4369], ["O", 0.431, 0.7166, 0.5507], ["O", 0.5272, 0.2065, 0.5321], ["Y", 0.3191, 0.8196, 0.5142], ["Y", 0.4386, 0.0067, 0.6866], ["Y", 0.6196, 0.3616, 0.6839], ["O", 0.7317, 0.5605, 0.738], ["Y", 0.2417, 0.2556, 0.7053], ["O", 0.054, 0.2419, 0.8716], ["Y", 0.8117, 0.6943, 0.5719], ["O", 0.4786, 0.8595, 0.3198], ["O", 0.2221, 0.4224, 0.7638], ["O", 0.7298, 0.0044, 0.754], ["O", 0.9901, 0.778, 0.7909], ["O", 0.4117, 0.2048, 0.6384], ["Hf", 0.6503, 0.1726, 0.8155], ["O", 0.1541, 0.7168, 0.4408], ["O", 0.4799, 0.2767, 0.2769], ["Y", 0.1455, 0.4428, 0.3214], ["O", 0.3412, 0.9216, 0.6013], ["O", 0.1421, 0.5913, 0.5524], ["Hf", 0.2588, 0.0462, 0.5856], ["O", 0.0708, 0.4034, 0.4137], ["O", 0.6425, 0.0632, 0.6323], ["O", 0.599, 0.4929, 0.4761], ["O", 0.6124, 0.5003, 0.3415], ["O", 0.3628, 0.5022, 0.2862], ["Hf", 0.0405, 0.156, 0.5731], ["O", 0.3738, 0.2423, 0.4063], ["O", 0.4646, 0.3964, 0.732], ["O", 0.9817, 0.7309, 0.6377], ["O", 0.6666, 0.7444, 0.5234], ["O", 0.8922, 0.9436, 0.8584], ["O", 0.167, 0.6545, 0.3206], ["Y", 0.0013, 0.8932, 0.7058], ["Y", 0.8212, 0.1889, 0.6948], ["Y", 0.2277, 0.8358, 0.7979], ["O", 0.7522, 0.8816, 0.2851], ["O", 0.0462, 0.0235, 0.4283], ["O", 0.4057, 0.7327, 0.4291], ["O", 0.3349, 0.4572, 0.516], ["Y", 0.6368, 0.8732, 0.5937], ["O", 0.4566, 0.0008, 0.8137], ["Hf", 0.3158, 0.8184, 0.3752], ["Y", 0.8136, 0.9504, 0.4702], ["O", 0.5673, 0.6735, 0.7774], ["Hf", 0.2779, 0.6112, 0.7284], ["O", 0.7486, 0.7931, 0.6565], ["O", 0.1498, 0.8629, 0.8861], ["Y", 0.2003, 0.4701, 0.8542], ["O", 0.6166, 0.5142, 0.6184], ["O", 0.4179, 0.8199, 0.7235], ["Hf", 0.6001, 0.624, 0.6977], ["O", 0.6701, 0.3548, 0.8324], ["Hf", 0.4876, 0.6308, 0.4726], ["O", 0.8538, 0.4163, 0.6851], ["Hf", 0.74, 0.6006, 0.4118], ["Hf", 0.0798, 0.861, 0.4402], ["Hf", 0.8939, 0.1007, 0.8145], ["O", 0.6749, 0.008, 0.5141], ["Y", 0.6791, 0.0431, 0.3025], ["Y", 0.1961, 0.2729, 0.4449], ["Hf", 0.28, 0.5323, 0.591], ["O", 0.829, 0.0566, 0.3792], ["O", 0.0242, 0.8689, 0.2649], ["O", 0.9018, 0.6931, 0.4795], ["Y", 0.7256, 0.38, 0.2971], ["O", 0.8687, 0.2775, 0.7887], ["O", 0.8978, 0.952, 0.5592], ["O", 0.3173, 0.6845, 0.8204], ["O", 0.1767, 0.8916, 0.3585], ["O", 0.9101, 0.7798, 0.3718], ["O", 0.9868, 0.1924, 0.4924], ["O", 0.3949, 0.4591, 0.8782], ["O", 0.7115, 0.0559, 0.8626], ["O", 0.8591, 0.4809, 0.566], ["O", 0.8824, 0.5669, 0.2569], ["O", 0.0167, 0.1047, 0.7431], ["O", 0.1673, 0.907, 0.5193], ["Hf", 0.9387, 0.7997, 0.8701], ["Y", 0.9811, 0.5261, 0.4796], ["Y", 0.549, 0.8538, 0.8081], ["O", 0.7701, 0.6241, 0.8741], ["O", 0.3941, 0.9715, 0.4369], ["Hf", 0.8701, 0.2524, 0.3984], ["O", 0.4227, 0.6113, 0.6602], ["O", 0.154, 0.5238, 0.6569], ["O", 0.9148, 0.3063, 0.313], ["O", 0.2294, 0.9721, 0.7249], ["Y", 0.525, 0.6852, 0.3328], ["Y", 0.7332, 0.2087, 0.5532], ["H", 0.4443, 0.1922, 0.2543], ["H", 0.9777, 0.8416, 0.2276], ["H", 0.6697, 0.1813, 0.2013], ["H", 0.7626, 0.8501, 0.247], ["H", 0.9683, 0.5, 0.8962], ["H", 0.063, 0.1907, 0.9038], ["H", 0.3899, 0.4178, 0.916], ["H", 0.2058, 0.8783, 0.9205]]}, "structure_after_r2scan": {"lattice_angstrom": [[11.0, 0.0, 0.0], [-5.5, 9.526, 0.0], [0.0, 0.0, 22.858]], "sites_fractional": [["Mo", 0.2137, 0.6386, 0.0671], ["S", 0.8804, 0.3059, 0.9978], ["S", 0.8812, 0.3055, 0.1333], ["Mo", 0.3806, 0.9718, 0.0662], ["S", 0.0472, 0.6395, 0.9996], ["S", 0.0472, 0.6378, 0.136], ["Mo", 0.214, 0.1383, 0.0685], ["S", 0.8821, 0.8049, 0.9988], ["S", 0.8786, 0.8039, 0.1345], ["Mo", 0.3807, 0.4723, 0.067], ["S", 0.0483, 0.1368, 0.9995], ["S", 0.0458, 0.1382, 0.1359], ["Mo", 0.5478, 0.8052, 0.0665], ["S", 0.2134, 0.4723, 0.9985], ["S", 0.2136, 0.4715, 0.1352], ["Mo", 0.5476, 0.3047, 0.0663], ["S", 0.2143, 0.9742, 0.9999], ["S", 0.2161, 0.972, 0.1365], ["Mo", 0.7127, 0.6365, 0.0665], ["S", 0.3791, 0.3034, 0.9996], ["S", 0.3824, 0.3066, 0.1358], ["Mo", 0.8797, 0.9718, 0.0668], ["S", 0.5471, 0.638, 0.9982], ["S", 0.5475, 0.6387, 0.1353], ["Mo", 0.7131, 0.1379, 0.0657], ["S", 0.3803, 0.8048, 0.9979], ["S", 0.3812, 0.8053, 0.135], ["Mo", 0.8798, 0.4725, 0.0669], ["S", 0.5469, 0.138, 0.997], ["S", 0.5462, 0.1374, 0.1336], ["Mo", 0.0488, 0.8059, 0.068], ["S", 0.7134, 0.4715, 0.9976], ["S", 0.7127, 0.4702, 0.1353], ["Mo", 0.0474, 0.3049, 0.0664], ["S", 0.7142, 0.9713, 0.9976], ["S", 0.7131, 0.9727, 0.1349], ["O", 0.5991, 0.1955, 0.7298], ["Y", 0.8722, 0.5116, 0.779], ["O", 0.0795, 0.0653, 0.6388], ["O", 0.0827, 0.6418, 0.7383], ["Hf", 0.986, 0.5719, 0.6326], ["Hf", 0.3846, 0.3616, 0.3363], ["O", 0.9985, 0.5215, 0.8629], ["Y", 0.555, 0.4979, 0.822], ["Y", 0.9838, 0.0086, 0.3358], ["O", 0.16, 0.2462, 0.3402], ["O", 0.6638, 0.205, 0.3652], ["O", 0.9098, 0.2426, 0.6099], ["O", 0.6887, 0.2077, 0.2396], ["O", 0.2122, 0.1775, 0.535], ["Hf", 0.9978, 0.7022, 0.318], ["Y", 0.4386, 0.3536, 0.5543], ["O", 0.6501, 0.7405, 0.4109], ["O", 0.7847, 0.3224, 0.4661], ["O", 0.8649, 0.5369, 0.3782], ["O", 0.3723, 0.4965, 0.3986], ["O", 0.2097, 0.3433, 0.6191], ["Y", 0.526, 0.2031, 0.4383], ["O", 0.4194, 0.7221, 0.5479], ["O", 0.5293, 0.2245, 0.5323], ["Y", 0.312, 0.8347, 0.5155], ["Y", 0.4233, 0.0139, 0.6845], ["Y", 0.5969, 0.3643, 0.6826], ["O", 0.7063, 0.5606, 0.7391], ["Y", 0.2148, 0.257, 0.7052], ["O", 0.011, 0.2538, 0.8781], ["Y", 0.7854, 0.68, 0.5698], ["O", 0.4715, 0.8762, 0.3182], ["O", 0.1998, 0.4254, 0.7627], ["O", 0.7002, 0.0055, 0.7565], ["O", 0.9596, 0.783, 0.7879], ["O", 0.3863, 0.2007, 0.6365], ["Hf", 0.6207, 0.1761, 0.8165], ["O", 0.1497, 0.7295, 0.4418], ["O", 0.4737, 0.2752, 0.2805], ["Y", 0.1427, 0.4523, 0.3268], ["O", 0.3198, 0.9232, 0.6026], ["O", 0.1307, 0.6032, 0.5538], ["Hf", 0.2179, 0.0333, 0.5932], ["O", 0.0667, 0.4157, 0.4176], ["O", 0.6279, 0.0688, 0.6331], ["O", 0.5902, 0.5061, 0.4793], ["O", 0.605, 0.4988, 0.3447], ["O", 0.3591, 0.5089, 0.2877], ["Hf", 0.022, 0.1675, 0.5731], ["O", 0.3677, 0.2524, 0.4108], ["O", 0.4407, 0.3995, 0.73], ["O", 0.9671, 0.7441, 0.6348], ["O", 0.6571, 0.7532, 0.523], ["O", 0.8946, 0.9689, 0.8645], ["O", 0.1625, 0.6644, 0.3221], ["Y", 0.9614, 0.8942, 0.7035], ["Y", 0.8035, 0.1932, 0.6964], ["Y", 0.2013, 0.8438, 0.792], ["O", 0.7453, 0.8918, 0.2859], ["O", 0.0352, 0.0304, 0.4303], ["O", 0.4012, 0.7377, 0.4228], ["O", 0.3192, 0.4601, 0.5159], ["Y", 0.6304, 0.8826, 0.5926], ["O", 0.4259, 0.0073, 0.8143], ["Hf", 0.3104, 0.8323, 0.3755], ["Y", 0.7994, 0.9556, 0.4704], ["O", 0.5344, 0.6739, 0.7764], ["Hf", 0.2553, 0.6152, 0.7277], ["O", 0.7309, 0.7937, 0.6588], ["O", 0.1084, 0.8317, 0.8869], ["Y", 0.1784, 0.47, 0.8522], ["O", 0.5898, 0.5145, 0.6184], ["O", 0.384, 0.8259, 0.7267], ["Hf", 0.5744, 0.6244, 0.6974], ["O", 0.6473, 0.3613, 0.8352], ["Hf", 0.4759, 0.6341, 0.4733], ["O", 0.8335, 0.4221, 0.6845], ["Hf", 0.7312, 0.609, 0.4134], ["Hf", 0.0688, 0.8683, 0.4414], ["Hf", 0.8639, 0.1052, 0.8174], ["O", 0.6587, 0.0161, 0.5129], ["Y", 0.6774, 0.0559, 0.3048], ["Y", 0.1855, 0.2762, 0.4461], ["Hf", 0.2661, 0.5413, 0.5903], ["O", 0.8199, 0.0611, 0.3799], ["O", 0.0192, 0.8783, 0.2656], ["O", 0.8912, 0.7002, 0.48], ["Y", 0.7219, 0.3901, 0.3007], ["O", 0.8402, 0.2797, 0.7909], ["O", 0.8721, 0.9668, 0.5627], ["O", 0.2849, 0.685, 0.8206], ["O", 0.1675, 0.902, 0.3596], ["O", 0.9009, 0.7873, 0.3724], ["O", 0.9681, 0.1994, 0.4903], ["O", 0.3604, 0.439, 0.8768], ["O", 0.6782, 0.0537, 0.8638], ["O", 0.8467, 0.4947, 0.567], ["O", 0.8784, 0.5762, 0.2575], ["O", 0.9825, 0.1134, 0.7441], ["O", 0.1526, 0.9131, 0.5207], ["Hf", 0.9105, 0.804, 0.8678], ["Y", 0.9745, 0.5373, 0.4801], ["Y", 0.5167, 0.8556, 0.8088], ["O", 0.7302, 0.6434, 0.8763], ["O", 0.3896, 0.9821, 0.438], ["Hf", 0.868, 0.259, 0.403], ["O", 0.405, 0.6262, 0.6604], ["O", 0.1358, 0.526, 0.6563], ["O", 0.9153, 0.3137, 0.3173], ["O", 0.2025, 0.9764, 0.7182], ["Y", 0.5092, 0.6968, 0.3363], ["Y", 0.7232, 0.2186, 0.5539], ["H", 0.429, 0.1888, 0.2587], ["H", 0.9614, 0.8409, 0.2312], ["H", 0.778, 0.249, 0.2193], ["H", 0.7489, 0.8554, 0.248], ["H", 0.9266, 0.4404, 0.8836], ["H", 0.0293, 0.1942, 0.9031], ["H", 0.3551, 0.3871, 0.9116], ["H", 0.1255, 0.7663, 0.909]]}, "definitions": "The barrier for holes is the channel's valence edge less the insulator's, and that for electrons is the insulator's conduction edge less the channel's. By our own rule, the glass's valence edge passes over one filled level for every 20 anions, which in oxides usually puts it 0.2 to 0.7 eV under the highest, and with nitrogen can put it further. Its conduction edge passes over up to as many empty levels that are spread over fewer than ten atoms.", "run_times": ["r²SCAN and HSE06 on the channel in our DFT code, 2 runs (3 to 12 atoms): 8 to 30 s each on 16 vCPUs (AMD EPYC, Intel Xeon).", "melt, quench and vibrations of the glass with PET-MAD, 6 runs (100 atoms): 817 to 2,435 s each on 4 vCPUs (AMD EPYC, Intel Xeon).", "r²SCAN relaxation of the glass in our DFT code, 6 runs (100 atoms): 162 to 617 s each on 16 vCPUs (AMD EPYC, Intel Xeon).", "levels of the glass in our DFT code, once with HSE06 and twice with dielectric-dependent PBE0, 6 runs (100 atoms): 438 to 1,400 s each on 16 vCPUs (AMD EPYC, Intel Xeon).", "melt and quench of the film with PET-MAD, 16 runs (120 atoms): 1,309 to 3,450 s each on 4 vCPUs (AMD EPYC).", "relaxation of the sheet on the film with PET-MAD and D3, 16 runs (156 atoms): 370 to 601 s each on 4 vCPUs (AMD EPYC).", "r²SCAN+rVV10 relaxation of the stack in our DFT code, 16 runs (156 atoms): 68 to 135 s each on 16 vCPUs (AMD EPYC, Intel Xeon)."]}